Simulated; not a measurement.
{"material": "amorphous Hf₃₁La₂₉Al₂₇Y₁₃ oxide", "family": "amorphous high-κ oxides", "design": {"base": "Hf", "second": "La", "second_percent": 29, "third": "Al", "third_percent": 27, "fourth": "Y", "fourth_percent": 13, "nitrogen": 0}, "nominal_atomic_percent": {"Al": 10.17, "Hf": 11.68, "La": 10.92, "O": 62.34, "Y": 4.9}, "method": "One cell of this glass, which learned potentials quenched from the melt and DFT then relaxed. One cell's values scatter about the glass's. Springs kept the hot anions from pairing. So fast a quench leaves more disorder than a real glass has, and the composition may really crystallise or unmix. VASP then calculated the cells in r²SCAN+rVV10 at one k-point, without spin. A cell counts as relaxed if no force is over 0.15 eV/Å. A learned potential proposes how the ions follow a strain or a field, and directions in which it slides are pinned. That can leave one cell's modulus a fifth too high. The moduli are Voigt's averages, an upper bound. Neighbours are counted within 1.32 times the cation's usual distance to its three nearest anions, and their means are over the cations. The mean bond length averages each kind of bond's median. The formation energy is from the elements' crystals and molecules, whose runs had their own cutoff and k-meshes, with no correction. The electrons' responses are plain r²SCAN's. The spectrum is of independent electrons on a finer mesh, with the empty bands raised by HSE06's shift. Tauc's line is fitted where α is 30,000 to 200,000 per cm, and no gap is given where it ends well below the cells' lowest transitions. The index is at 633 nm, from ε∞ in a finite field, with that spectrum's dispersion.", "check_against_measurements": {"summary": "Against measurements on dense films and bulk glasses of oxides and oxynitrides, this method's mean error, and its root-mean-square error in a change, were: density 1% low and 5% (45 cases); Young's modulus 18% low and 21% (29 cases); index 1% high and 3% (34 cases); dielectric constant κ 3% low and 37% (76 cases); Tauc gap 13% low and 23% (31 cases, and 1 with no value). Over amorphous materials of all sorts, they were 1% high and 2% for 50 bond lengths, and 1% high and 13% for 53 coordination numbers. No formation energy or thermal conductivity was compared.", "properties": {"density": {"bar": "met", "least_change_taken_as_resolved": "12%"}, "Young's modulus": {"bar": "missed, with an error in a change of 21% (23% among films), against a bar of 11% and 64% for predicting no change", "least_change_taken_as_resolved": "26%"}, "refractive index": {"bar": "missed, with an error in a change of 4.1% among films, against a bar of 3.5% and 19% for predicting no change", "least_change_taken_as_resolved": "7%"}, "dielectric constant κ": {"bar": "missed, with an error in a change of 37% (45% among films), against a bar of 15% and 90% for predicting no change", "least_change_taken_as_resolved": "57%"}, "Tauc gap": {"bar": "missed, with an error in a change of 23%, against a bar of 9% and 39% for predicting no change", "least_change_taken_as_resolved": "26%"}, "mean bond length": {"bar": "missed, with an error in a change of 2.7% among films, against a bar of 2% and 22% for predicting no change", "least_change_taken_as_resolved": "4%"}, "mean coordination number": {"bar": "missed, with an error in a change of 13% (15% among films), against a bar of 10% and 69% for predicting no change", "least_change_taken_as_resolved": "17%"}}}, "atoms_in_the_cell": {"Al": 10, "Hf": 12, "La": 11, "O": 63, "Y": 5}, "density_g_per_cm3": 6.302, "youngs_modulus_gpa": 86.719, "mean_coordination": 5.842, "mean_bond_length_angstrom": 2.205, "formation_energy_ev_per_atom": -3.605, "static_dielectric_constant": 19.783, "refractive_index": 1.95, "tauc_gap_ev": 5.533, "bulk_modulus_gpa": 94.039, "shear_modulus_gpa": 32.206, "electronic_dielectric_constant": 3.703, "hse06_gap_between_levels_at_gamma_ev": 5.189, "failures": [], "structure_from_the_learned_potential": {"cubic_cell_side_angstrom": 11.271, "positions_angstrom": {"Al": [[9.874, 11.042, 0.671], [7.255, 4.73, 9.209], [9.335, 10.745, 6.624], [9.552, 6.401, 2.091], [3.234, 3.643, 10.114], [8.937, 7.0, 10.439], [9.982, 4.461, 8.465], [4.188, 5.401, 4.627], [4.698, 0.831, 9.7], [0.96, 9.2, 0.975]], "Hf": [[9.268, 2.784, 1.776], [10.886, 9.813, 9.139], [3.971, 5.074, 1.721], [2.747, 0.219, 6.82], [10.017, 5.293, 5.183], [2.896, 9.303, 9.131], [6.19, 2.84, 0.356], [0.699, 8.408, 6.268], [7.327, 4.286, 3.712], [1.388, 7.075, 3.379], [3.993, 9.789, 2.322], [8.145, 1.598, 5.047]], "La": [[6.879, 0.004, 1.921], [8.138, 7.385, 7.229], [1.194, 6.567, 10.381], [2.058, 1.433, 1.297], [0.657, 1.727, 8.932], [6.52, 9.686, 10.14], [0.396, 2.139, 4.497], [1.865, 5.168, 6.97], [4.633, 2.11, 3.932], [6.371, 7.557, 3.132], [5.043, 2.964, 7.461]], "O": [[3.182, 5.119, 11.141], [2.383, 1.942, 3.483], [9.236, 4.68, 6.895], [5.157, 6.538, 1.341], [10.565, 6.878, 6.169], [3.807, 4.105, 5.689], [1.987, 9.923, 5.719], [6.838, 9.028, 7.935], [6.036, 0.869, 11.171], [5.226, 9.485, 4.101], [6.072, 0.436, 8.599], [1.351, 1.606, 6.577], [6.863, 0.447, 4.246], [2.226, 10.312, 1.44], [10.066, 6.614, 0.429], [11.055, 0.139, 10.685], [1.066, 8.977, 10.474], [10.691, 9.786, 1.61], [0.357, 4.998, 8.772], [9.931, 2.783, 8.888], [7.276, 7.512, 10.658], [4.681, 2.624, 10.133], [9.704, 8.174, 9.351], [9.778, 0.052, 8.348], [6.723, 3.067, 5.232], [8.852, 5.491, 9.42], [8.31, 9.512, 5.646], [1.311, 7.504, 1.41], [4.001, 9.698, 7.431], [7.086, 3.144, 8.568], [5.393, 4.802, 3.403], [0.416, 4.223, 5.408], [11.205, 2.527, 1.893], [6.403, 4.635, 10.787], [9.197, 3.129, 4.034], [4.466, 0.879, 5.953], [8.298, 2.521, 0.041], [5.667, 9.28, 1.383], [7.947, 0.753, 6.816], [0.214, 8.554, 4.188], [9.907, 0.361, 5.102], [3.418, 1.234, 8.454], [8.595, 4.839, 2.104], [8.396, 10.691, 11.057], [6.341, 5.946, 8.363], [3.327, 4.291, 8.504], [2.861, 5.503, 3.329], [1.522, 7.82, 8.046], [1.418, 10.635, 8.413], [4.47, 0.429, 2.361], [9.193, 0.686, 2.099], [8.027, 5.873, 4.662], [4.437, 3.159, 1.482], [2.086, 6.987, 5.422], [8.654, 7.87, 2.692], [3.016, 8.34, 3.314], [10.506, 9.448, 7.073], [6.996, 2.613, 2.343], [10.831, 6.024, 3.279], [3.526, 7.629, 9.931], [4.059, 10.514, 10.237], [1.894, 2.681, 10.643], [5.049, 6.817, 5.107]], "Y": [[3.772, 8.528, 5.42], [6.204, 10.615, 6.545], [8.225, 1.409, 9.227], [9.716, 9.561, 3.709], [5.314, 6.5, 10.33]]}}, "structure_relaxed_by_dft": {"cubic_cell_side_angstrom": 11.242, "positions_angstrom": {"Al": [[9.853, 10.974, 0.672], [7.24, 4.699, 9.196], [9.271, 10.712, 6.608], [9.515, 6.417, 2.033], [3.236, 3.656, 10.079], [8.895, 6.989, 10.333], [9.962, 4.419, 8.393], [4.218, 5.39, 4.618], [4.718, 0.864, 9.688], [0.984, 9.163, 1.048]], "Hf": [[9.291, 2.778, 1.774], [10.91, 9.717, 9.031], [3.948, 5.094, 1.705], [2.728, 0.263, 6.811], [9.98, 5.276, 5.084], [2.856, 9.395, 9.185], [6.199, 2.862, 0.355], [0.667, 8.333, 6.245], [7.311, 4.276, 3.674], [1.412, 7.015, 3.394], [3.992, 9.784, 2.524], [8.139, 1.616, 5.047]], "La": [[6.881, 0.015, 1.876], [7.953, 7.261, 7.088], [1.175, 6.593, 10.286], [2.178, 1.394, 1.295], [0.644, 1.731, 8.989], [6.493, 9.639, 10.041], [0.386, 2.058, 4.443], [1.851, 4.836, 6.833], [4.654, 2.116, 3.928], [6.341, 7.535, 3.146], [5.098, 2.957, 7.44]], "O": [[3.193, 5.154, 11.072], [2.392, 1.853, 3.495], [9.283, 4.543, 6.789], [5.154, 6.536, 1.3], [10.447, 6.874, 6.112], [3.858, 4.049, 5.638], [1.997, 9.884, 5.752], [6.704, 8.929, 7.835], [6.07, 0.901, 11.104], [5.161, 9.531, 4.32], [6.065, 0.399, 8.578], [1.394, 1.764, 6.594], [6.854, 0.484, 4.213], [2.236, 10.254, 1.591], [10.025, 6.62, 0.366], [10.991, 0.133, 10.639], [1.08, 9.027, 10.525], [10.674, 9.745, 1.643], [0.373, 4.954, 8.696], [9.891, 2.754, 8.873], [7.217, 7.468, 10.521], [4.685, 2.651, 10.12], [9.666, 8.152, 9.266], [9.671, 11.195, 8.349], [6.718, 3.088, 5.22], [8.828, 5.484, 9.302], [8.253, 9.473, 5.621], [1.356, 7.459, 1.436], [3.953, 9.739, 7.485], [7.096, 3.104, 8.59], [5.399, 4.848, 3.361], [0.419, 4.21, 5.158], [11.221, 2.509, 1.896], [6.419, 4.654, 10.773], [9.179, 3.132, 3.992], [4.462, 0.912, 5.944], [8.3, 2.533, 0.052], [5.622, 9.252, 1.537], [7.903, 0.756, 6.794], [0.268, 8.528, 4.166], [9.872, 0.363, 5.085], [3.45, 1.268, 8.438], [8.578, 4.85, 2.084], [8.338, 10.609, 11.09], [6.267, 5.82, 8.283], [3.353, 4.305, 8.472], [2.866, 5.463, 3.355], [1.261, 8.07, 8.186], [1.43, 10.738, 8.412], [4.492, 0.453, 2.343], [9.197, 0.689, 2.094], [7.983, 5.882, 4.643], [4.413, 3.18, 1.473], [2.072, 6.884, 5.542], [8.61, 7.865, 2.676], [3.075, 8.225, 3.424], [10.526, 9.509, 6.943], [6.97, 2.634, 2.326], [10.791, 6.05, 3.22], [3.488, 7.639, 9.798], [4.023, 10.569, 10.304], [1.914, 2.7, 10.647], [5.094, 6.775, 5.168]], "Y": [[3.762, 8.437, 5.585], [6.157, 10.584, 6.437], [8.207, 1.357, 9.253], [9.707, 9.53, 3.727], [5.222, 6.446, 10.232]]}}, "run_times": ["melt and quench on the learned potential PET-MAD-S 1.6 (with VASP's single points, to correct its pressure), 6 runs (98 to 101 atoms): 6,539 to 8,819 s each on 4 vCPUs (AMD EPYC).", "r²SCAN+rVV10 relaxation in VASP, 6 runs (98 to 101 atoms): 374 to 2,736 s each on 16 vCPUs (AMD EPYC, Intel Xeon).", "r²SCAN response to a field in VASP, 4 runs (98 to 101 atoms): 1,539 to 4,202 s each on 16 vCPUs (AMD EPYC, Intel Xeon).", "r²SCAN+rVV10 force constants in VASP, 4 runs (98 to 101 atoms): 1,258 to 1,670 s each on 16 vCPUs (AMD EPYC).", "r²SCAN+rVV10 elastic constants in VASP, 6 runs (98 to 101 atoms): 1,131 to 4,990 s each on 16 vCPUs (AMD EPYC, Intel Xeon).", "HSE06 levels in VASP, 4 runs (98 to 101 atoms): 273 to 1,046 s each on 16 vCPUs (AMD EPYC, Intel Xeon).", "r²SCAN optical spectrum in VASP, 4 runs (98 to 101 atoms): 1,067 to 1,429 s each on 16 vCPUs (AMD EPYC, Intel Xeon)."]}